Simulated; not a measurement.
{"formula": "Ba3Y2O6", "space_group": "I4/mmm", "property": "point defect", "of": {"defect": "N on O's site", "site": ["O", "4e", 0, 0, 0.3001]}, "method": {"name": "HSE06 supercell at one k-point, with the atoms held where r²SCAN left them after a search in PBEsol, and corrected for its size", "program": "VASP 6.6.1, with our DFT code for the band gap and the permittivities, and pydefect 0.10.1 for the correction"}, "notes": ["Each charge's spin was chosen at a k-point that splits degenerate levels, and in PBEsol unless another came close there, so a higher one may be the true one. Only the nearest neighbours are listed, so longer bonds may be left out.", "The remaining notes are on the crystal's structure and ground state.", "The gap in r²SCAN is typically 20 to 30% too narrow, by our tests."], "caution": "Some of these results are doubtful; see the notes after them.", "structure": {"cell": {"a": 4.374, "c": 21.475}, "sites": [["Ba", "2a", 0, 0, 0], ["Ba", "4e", 0, 0, 0.1828], ["Y", "4e", 0, 0, 0.3987], ["O", "4e", 0, 0, 0.3001], ["O", "8g", 0, 0.5, 0.0826]], "relaxed_in": "r²SCAN", "starting_structure": "a calculated one from the Materials Project"}, "values": {"host_band_gap_eV": 3.99, "stable_charges": [3, 2, 1, 0, -1], "transition_levels": [{"charges": "+3/+2", "above_valence_band_eV": 0.97, "below_conduction_band_eV": 3.01}, {"charges": "+2/+1", "above_valence_band_eV": 1.63, "below_conduction_band_eV": 2.36}, {"charges": "+1/0", "above_valence_band_eV": 1.7, "below_conduction_band_eV": 2.29}, {"charges": "0/-1", "above_valence_band_eV": 1.84, "below_conduction_band_eV": 2.15}]}, "ground_state": {"method": "r²SCAN", "program": "our DFT code", "energy_above_hull_meV_per_atom": 48, "magnetic_order": "none"}, "notes_on_the_results": {"notes": ["Charges from +3 to −1 were calculated, in a supercell of 55 atoms whose images lie 9.8 Å apart. There, at one mean-value k-point, away from Γ, VASP relaxed 19 defect structures with PBEsol, and then, with r²SCAN, the best at each charge that the defect held. A relaxation stops, often at its first step in the second functional, once it is predicted to gain under 4 meV more in the first or 8 meV in the second, and that gain is counted. One that runs out of steps may have up to 50 meV left. The size correction (after Kumagai and Oba) uses a static permittivity of 21 to 59 by axis. Of two sites it is on the one that is lowest at a charge of −1, by 0.25 eV in PBEsol. Its other charges were started only there, and on another site its levels may differ.", "VASP then ran HSE06 on five of the defect's structures and on the perfect cell, with the atoms held. Those are the states that were stable in r²SCAN or might become so, and the hybrid hasn't tested any other charge. The valence-band top is the perfect cell's highest level, moved by r²SCAN's step from its k-point to the true top, and the gap of 4.0 eV is HSE06's by our DFT code.", "As the Fermi level rises through the gap, the defect's charge goes from +3 to +2, then +1, then 0, then −1. (+3/+2) lies 0.97 eV above the valence-band top and 3.01 eV below the conduction-band bottom. (+2/+1) lies 1.63 eV above the valence-band top and 2.36 eV below the conduction-band bottom. (+1/0) lies 1.70 eV above the valence-band top and 2.29 eV below the conduction-band bottom. (0/−1) lies 1.84 eV above the valence-band top and 2.15 eV below the conduction-band bottom.", "Counting from the valence-band top, the study from r²SCAN's energies, in the same gap, has (+3/+2) at 0.97 eV; (+2/0) at 1.54 eV; (0/−1) at 1.81 eV.", "At a charge of −1, it has 1 Y at 2.17 Å and 1 Ba at 2.63 Å, where O had 1 Y at 2.12 Å and 1 Ba at 2.52 Å. At a charge of 0, with one unpaired electron and 89% of the atoms' spin on one N, it has 1 Y at 2.25 Å and 1 Ba at 2.66 Å, where O had 1 Y at 2.12 Å and 1 Ba at 2.52 Å. At a charge of +1, it has 1 O at 1.54 Å, 1 Y at 2.23 Å and 1 Ba at 2.64 Å, where O had 1 Y at 2.12 Å and 1 Ba at 2.52 Å, and lies 1.0 Å off the site, and one O atom has moved 1.2 Å towards the defect's site. At a charge of +2, with one unpaired electron and 65% of the atoms' spin on one N, it has 1 O at 1.39 Å and 1 Y at 2.31 Å, where O had 1 Y at 2.12 Å and 1 Ba at 2.52 Å (of which 1 Ba is now 2.87 Å away), and lies 1.1 Å off the site, and one O atom has moved 1.2 Å towards the defect's site. At a charge of +3, with two unpaired electrons and 93% of the atoms' spin on one N and one O, it has 1 O at 1.28 Å, where O had 1 Y at 2.12 Å and 1 Ba at 2.52 Å (of which 1 Ba is now 2.98 Å away and 1 Y is now 2.50 Å away), and lies 1.0 Å off the site, and one O atom has moved 1.4 Å towards the defect's site.", "At a charge of +3, HSE06 leaves a force of 1.0 eV/Å, net of any in the perfect cell, on an atom, so that state might gain up to some tenths of an eV by relaxing.", "The charges +1 and 0 are stable by 0.07 eV at most, which is within this method's error, so they may not all be stable. HSE06 often makes so wide a gap too narrow, by a few tenths of an eV or, in the widest, by over 2 eV, so levels may lie further from one edge or both than is given, and one just inside the true gap may be missed.", "The remaining notes are on the crystal's structure and ground state.", "Learned potentials relaxed some other structures of this formula and put them higher, and DFT didn't calculate them, so one may still be lower."], "on_the_method": {"known_error": "Only two deep acceptors' levels were checked, which were 0.06 and 0.13 eV deeper than measured."}}, "run_times": {"this_property": ["Our DFT code, r²SCAN single point (11 atoms, 64 k-points): 3 s on 4 vCPUs (AMD EPYC 9R45).", "Our DFT code, HSE06 single point (11 atoms, 64 k-points): 11 min on 16 vCPUs (AMD EPYC).", "Our DFT code, r²SCAN single point with band energies (11 atoms, 147 k-points, bands at 4 k-points): 9 s on 4 vCPUs (AMD EPYC).", "Our DFT code, r²SCAN DFPT Γ-point phonons, permittivity and Born charges with their ground state (11 atoms, 72 k-points, further k-points of its own for the field's response): 20 s on 16 vCPUs (AMD EPYC).", "pydefect, finite-size charge corrections, 24 runs: 2 to 4 s each on 4 vCPUs (AMD EPYC), summing to 65 s.", "Its runs, timed or not, include those on the perfect crystal, and the semilocal search for the defect's structures."]}}